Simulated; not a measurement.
{"formula": "Mg5CrS6", "space_group": "C2/m", "property": "electric field gradients and quadrupole couplings", "method": {"name": "r²SCAN", "program": "dft", "known_error": "In our tests on 74 crystals, none a known magnet or with a U, 83 quadrupole couplings lay typically 10% from the measured ones, but small ones can be far off, and in four salts with nearly degenerate d orbitals Fe's Mössbauer splittings were mostly 1.6 to 3 times too large."}, "notes": ["The gradients are for atoms at rest. Vzz is the tensor's principal value of largest size. A coupling is the size of eQVzz/h, for the isotope's tabulated quadrupole moment Q (Stone, IAEA, INDC(NDS)-0833, 2021). A site's number counts its element's sites in the structure's order.", "The gradients are those of the magnetic state, whose order, uneven filling of the orbitals or slight distortion can give a site a gradient or an asymmetry that the structure's symmetry forbids. Where it makes a site's atoms differ, the largest is given. An NQR line leaves out the hyperfine field of that order, which would split it.", "The remaining notes are on the crystal's structure and ground state.", "r²SCAN can choose the wrong magnetic order, or give one to a crystal that really has none.", "r²SCAN puts the magnetic metals Cr, Fe and Co too low in energy beside many of their compounds, so this crystal's energy above the hull may be too high."], "caution": "The crystal's structure or ground state is in some doubt; see the notes after the results.", "structure": {"cell": {"a": 6.326, "b": 11.064, "c": 6.323, "beta": 108.52}, "sites": [["Mg", "2a", 0, 0, 0], ["Mg", "4g", 0, 0.333, 0], ["Mg", "4h", 0, 0.1685, 0.5], ["Cr", "2d", 0, 0.5, 0.5], ["S", "4i", 0.2589, 0, 0.7412], ["S", "8j", 0.2544, 0.3337, 0.7524]], "relaxed_in": "r²SCAN", "starting_structure": "a calculated one from the Alexandria database"}, "values": {"sites": {"Mg1": {"Vzz_1e21_V_per_m2": 0.8, "asymmetry": 0.09, "Vzz_axis": "towards a neighbouring S", "isotope": "25Mg", "quadrupole_coupling_size_MHz": 3.83, "highest_NQR_line_MHz": 1.15}, "Mg2": {"Vzz_1e21_V_per_m2": -0.117, "asymmetry": 0.08, "Vzz_axis": "towards a neighbouring S", "isotope": "25Mg", "quadrupole_coupling_size_MHz": 0.562, "highest_NQR_line_MHz": 0.168}, "Mg3": {"Vzz_1e21_V_per_m2": -0.51, "asymmetry": 0.1, "Vzz_axis": "towards a neighbouring S", "isotope": "25Mg", "quadrupole_coupling_size_MHz": 2.47, "highest_NQR_line_MHz": 0.74}, "Cr": {"Vzz_1e21_V_per_m2": 9.12, "asymmetry": 0.0, "isotope": "53Cr", "quadrupole_coupling_size_MHz": 33.1, "highest_NQR_line_MHz": 16.5}, "S1": {"Vzz_1e21_V_per_m2": 2.58, "asymmetry": 0.02, "isotope": "33S", "quadrupole_coupling_size_MHz": 4.33, "highest_NQR_line_MHz": 2.16}, "S2": {"Vzz_1e21_V_per_m2": -0.52, "asymmetry": 0.69, "isotope": "33S", "quadrupole_coupling_size_MHz": 0.877, "highest_NQR_line_MHz": 0.472}}}, "ground_state": {"method": "r²SCAN", "program": "dft", "energy_above_hull_meV_per_atom": 34, "magnetic_order": "antiferromagnetic"}, "notes_on_the_results": {"notes": ["The remaining notes are on the crystal's structure and ground state.", "Without a U, the gap in r²SCAN of a compound with moments on an open d shell can be several times too narrow."]}, "run_times": {"this_property": ["r²SCAN single point with electric field gradients (24 atoms, 256 k-points, spin-polarised): 33 s on 16 vCPUs (AMD EPYC)."]}}